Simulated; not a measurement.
{"formula": "Na14Cd2O9", "space_group": "P-3", "property": "spin–orbit splittings at the band edges", "method": {"name": "r²SCAN with spin–orbit coupling", "program": "dft", "known_error": "In our tests on 11 semiconductors with no atom heavier than tellurium, r²SCAN's split-off energies were typically 5% under the measured ones (in Carrier and Wei, arXiv:cond-mat/0403409), while its gaps are usually too narrow, and its spin splittings have had only one test against measurement (Sakano et al., arXiv:1205.3005)."}, "notes": ["The bands, and so the gap, were made self-consistent with spin–orbit coupling, with no atom moved.", "The crystal has an inversion, which with time reversal keeps every level twofold, so no band's spins are split.", "The remaining notes are on the crystal's structure and ground state.", "The gap of an oxide of Zn, Cd, In or tetravalent Sn in r²SCAN is often half the real one."], "structure": {"cell": {"a": 6.728, "c": 9.374}, "sites": [["Na", "2c", 0, 0, 0.2539], ["Na", "6g", 0.0411, 0.3583, 0.0922], ["Na", "6g", 0.0609, 0.6867, 0.4094], ["Cd", "2d", "1/3", "2/3", 0.7403], ["O", "1a", 0, 0, 0], ["O", "2d", "1/3", "2/3", 0.9753], ["O", "6g", 0.0388, 0.6947, 0.6598]], "relaxed_in": "r²SCAN", "starting_structure": "a calculated one from the Materials Project"}, "values": {"r²SCAN_gap_without_the_coupling_eV": 1.97, "r²SCAN_gap_with_the_coupling_eV": 1.97, "valence_top_at": "Γ", "conduction_bottom_at": "Γ", "valence_spin_splitting_meV": 0, "valence_spin_splitting_coefficient_α_eV_Å": 0, "conduction_spin_splitting_meV": 0, "conduction_spin_splitting_coefficient_α_eV_Å": 0}, "ground_state": {"method": "r²SCAN", "program": "dft", "energy_above_hull_meV_per_atom": 2, "magnetic_order": "none"}, "notes_on_the_results": {"notes": ["Without the coupling, neither edge is a threefold level that lies clear of the other bands, so no split-off energy is given."]}, "run_times": {"this_property": ["r²SCAN+SOC single point with band energies (25 atoms, 24 k-points, with a search for the band edges over many further k-points): 23 s on 16 vCPUs (AMD EPYC)."]}}